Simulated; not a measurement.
{"formula": "TlInSiS4", "space_group": "Pnma", "property": "band gap under pressure", "method": {"name": "r²SCAN+rVV10, from cells of slightly less and more volume with the shape and atoms relaxed, at 0 K", "program": "dft", "known_error": "In our tests of r²SCAN on nine mostly stiff crystals without moments, the gap's dE/d ln V was on average 1.0 eV from the measured one and its dE/dP 7 meV per GPa, though a soft crystal's error per GPa can be many times that."}, "notes": ["The slopes leave out spin–orbit coupling, which can change them.", "The remaining notes are on the crystal's structure and ground state.", "The gap in r²SCAN+rVV10 is typically 20 to 30% too narrow, by our tests.", "With spin–orbit coupling a gap in r²SCAN+rVV10 is usually too narrow, so it needn't be nearer the real one than the gap without."], "caution": "Some of these results are doubtful; see the notes after them.", "values": {"gap_slope_with_pressure_meV_per_GPa": -166, "gap_slope_with_log_volume_eV": 3.16, "least_direct_gap_slope_with_log_volume_eV": 3.09, "hydrostatic_bulk_modulus_GPa": 19.0}, "structure": {"cell": {"a": 16.643, "b": 7.493, "c": 11.863}, "sites": [["Tl", "4c", 0.0629, 0.25, 0.1367], ["Tl", "4c", 0.1688, 0.25, 0.4666], ["In", "8d", 0.1522, 0.4924, 0.7781], ["Si", "4c", 0.3319, 0.25, 0.7088], ["Si", "4c", 0.4834, 0.25, 0.8178], ["S", "4c", 0.1578, 0.25, 0.9124], ["S", "4c", 0.3561, 0.25, 0.3994], ["S", "4c", 0.3633, 0.25, 0.8858], ["S", "4c", 0.452, 0.25, 0.6407], ["S", "8d", 0.0427, 0.0121, 0.635], ["S", "8d", 0.2262, -0.0141, 0.1533]], "relaxed_in": "r²SCAN+rVV10", "starting_structure": "a measured one from the Crystallography Open Database"}, "ground_state": {"method": "r²SCAN+rVV10", "program": "dft", "energy_above_hull_meV_per_atom": 22, "band_gap_eV": 2.9, "band_gap_with_spin_orbit_eV": 2.7, "magnetic_order": "none"}, "notes_on_the_results": {"notes": ["With 2% less and more volume (steps of 0.02 in ln V), and the shape and atoms relaxed, the pressure changes by +0.41 and −0.35 GPa, which is a bulk modulus of 19.0 GPa. Each 1% of volume changes a by 0.18%, b by 0.30% and c by 0.52%.", "The r²SCAN+rVV10 gap changes by −64 meV when squeezed and by +63 meV when stretched, so dE/d ln V is 3.16 eV and dE/dP is −166.4 meV per GPa.", "The least direct gap changes by −63 meV when squeezed and by +61 meV when stretched, so its dE/d ln V is 3.09 eV and its dE/dP is −162.6 meV per GPa.", "In this method a strain lowers the structure's energy, so it is mechanically unstable, and these results are for it with its symmetry kept.", "The remaining notes are on the crystal's structure and ground state.", "The ground state's band edges weren't searched for again with spin–orbit coupling, so its gap with that may be too wide."]}, "run_times": {"this_property": ["r²SCAN+rVV10 relaxation in a fixed cell, 6 runs (56 atoms, 36 k-points): from 45 s (1 step) to 3.5 min (7 steps) on 16 vCPUs (Intel Xeon), summing to 13 min.", "r²SCAN+rVV10 single point with band energies, 3 runs (56 atoms, 8 k-points): from 49 s (bands at 18 k-points) to 54 s (bands at 23 k-points) on 16 vCPUs (Intel Xeon), summing to 2.6 min.", "Together these used 4.1 vCPU-hours."]}}